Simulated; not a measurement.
{"formula": "AuInZrTe3", "space_group": "P2_1/m", "property": "effective masses", "method": {"name": "r²SCAN+rVV10 without spin–orbit coupling or phonons, as the bare bands' conductivity masses, averaged over each edge's carriers at 300 K", "program": "The DFT code and BoltzTraP2 26.3.1", "known_error": "Our tests don't cover masses that fail their checks, or that are from a gap under 0.1 eV."}, "notes": ["The remaining notes are on the crystal's structure and ground state.", "Without spin–orbit coupling, a narrow gap in r²SCAN+rVV10 of a compound of Sb, Te, Hg or Tl can be too wide as well as too narrow."], "caution": "Some of these results are doubtful; see the notes after them.", "structure": {"cell": {"a": 8.551, "b": 4.111, "c": 10.381, "beta": 109.75}, "sites": [["Au", "2e", 0.083, 0.25, 0.1055], ["In", "2e", 0.266, 0.25, 0.7799], ["Zr", "2e", 0.7085, 0.25, 0.6785], ["Te", "2e", 0.0705, 0.25, 0.3634], ["Te", "2e", 0.5556, 0.25, 0.3722], ["Te", "2e", 0.7249, 0.25, 0.957]], "relaxed_in": "r²SCAN+rVV10", "starting_structure": "a calculated one from the Alexandria database"}, "values": {"electron_mass_mₑ": null, "hole_mass_mₑ": null}, "ground_state": {"method": "r²SCAN+rVV10", "program": "dft", "energy_above_hull_meV_per_atom": 87, "magnetic_order": "none"}, "notes_on_the_results": {"notes": ["Carrier masses, by BoltzTraP2 on the DFT code's bands in r²SCAN+rVV10 without spin–orbit coupling, whose gap is 0.08 eV. They are averaged over the carriers in all of a band edge's valleys at 300 K, with one relaxation time. Below, k is in the reciprocal axes of the conventional cell. The figures in these notes are only a guide, and aren't given as values.", "Electrons, whose edge lies at a point near k = (0.19, 0, 0.1): 0.47 mₑ along b, 0.94 at 16° from a and 1.05 at 16° from the normal to the ab plane, with a harmonic mean of 0.72. Their density-of-states mass, with all bands and valleys, is 1.50 mₑ. At the edge's own wavevector, the next band lies 0.19 eV higher. Among the states within 0.1 eV of the edge, that vertical distance falls to about 0.02 eV.", "Holes, whose edge lies at a point near k = (0.34, 0.04, −0.39): 0.39 mₑ normal to the ab plane, 0.48 along b and 0.50 along a, with a harmonic mean of 0.45. Their density-of-states mass, with all bands and valleys, is 0.99 mₑ. At the edge's own wavevector, the next band lies 0.46 eV lower. Among the states within 0.1 eV of the edge, that vertical distance falls to about 0.25 eV.", "With a gap under 0.1 eV the masses are unsure, since a slight error in the levels could close it, or change a light mass greatly."]}, "run_times": {"this_property": ["r²SCAN+rVV10 single point with band energies, 6 runs (12 atoms, 60 k-points): from 8 s (bands at 52 k-points) to 33 s (bands at 320 k-points) on 16 vCPUs (AMD EPYC), summing to 2.2 min.", "r²SCAN+rVV10 single point with band energies (12 atoms, 60 k-points, bands at 2 k-points): 16 s on 4 vCPUs (AMD EPYC).", "BoltzTraP2, band interpolation and Boltzmann transport (12 atoms, 4 bands, 791 irreducible k-points): 24 s on 4 vCPUs (AMD EPYC).", "Together these used 38 vCPU-minutes."]}}